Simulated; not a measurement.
{"series": "Ir(hfac)* + O* → Ir(CF3C(O)CC(CF3)O)* + OH* (hfac is hexafluoroacetylacetonate, C5HO2F6), on the clean faces of conductors", "what_changes": "the face", "about": "These values are gathered from the members' own records, and the series may have further members that aren't given here. A pair of members is compared in the methods that have both. The methods disagree on it if two put it in opposite orders, each by more than any stated margin, and it's otherwise too close to tell if one is within that margin. Signs are counted likewise. A percentage is null where the mean size is within the margin. Agreement between methods doesn't show that they're right.", "quantities": [{"quantity": "the reaction's energy, in eV", "methods_and_checks": ["Plane-wave PAW DFT. rev-vdW-DF2 made the structures and vibrations, from starts that learned potentials proposed, and r²SCAN+rVV10, optB88-vdW and RPBE are single points on those structures. optB88-vdW is close kin to rev-vdW-DF2, so their agreement shows little, and RPBE has no dispersion, so it binds large fragments too weakly. A star marks what is adsorbed. Each fragment is alone in its cell on a clean face, where a film that grows is crowded and rough. Energies are electronic, with no zero-point energy unless they say so. Against 9 binding energies of H, O and small molecules on Ru, Rh and Ir, derived from measurements, the mean absolute error was 0.33 eV (29% of the mean size) in rev-vdW-DF2, 0.49 (43%) in r²SCAN+rVV10, 0.33 (29%) in optB88-vdW and 0.29 (25%) in RPBE. In rev-vdW-DF2, all of them were too strong. RPBE's error is mostly that of NH₃ and two alkanes, which it binds too weakly or not at all. In rev-vdW-DF2, 7 differences between them of over 0.2 eV (0.61 on average) were 25% off, and 100% had the right sign. So rev-vdW-DF2 missed our pass mark (0.2 eV and 25%, with differences under 50% off and 85% right in sign). Trends between faces are barely tested. No measured case had a halogen, a precursor or a large ligand, or was on Mo or a compound. In all 26 whole reactions that were checked against tabulated enthalpies (of metal halides, carbonyls and RuO₄), all four methods put the way from the gaseous precursor to the film too far uphill, by a mean 1.6 to 1.9 eV a molecule (47% to 57% of the mean size). Their spread doesn't show this error, and how it's shared among the steps is unknown."], "members": [{"member": "Ir(100)", "rev-vdW-DF2": -0.35, "r²SCAN+rVV10": -0.37, "optB88-vdW": -0.33, "RPBE": -0.5}, {"member": "Ir(111)", "rev-vdW-DF2": 0.25, "r²SCAN+rVV10": -0.09, "optB88-vdW": 0.38, "RPBE": 1.56}, {"member": "Ir(211)", "rev-vdW-DF2": 0.08, "r²SCAN+rVV10": 0.17, "optB88-vdW": 0.05, "RPBE": -0.01}], "agreement": {"margin": 0.05, "all methods but RPBE": {"on_each_member's_sign": {"agree": 1, "disagree": 1, "too_close_to_tell": 1}, "on_each_pair's_order": {"agree": 2, "disagree": 1}}, "all methods": {"on_each_member's_sign": {"agree": 1, "disagree": 1, "too_close_to_tell": 1}, "on_each_pair's_order": {"agree": 2, "disagree": 1}}, "r²SCAN+rVV10 against rev-vdW-DF2": {"on_each_member's_sign": {"agree": 2, "disagree": 1}, "on_each_pair's_order": {"agree": 2, "disagree": 1}, "mean_difference": -0.09, "mean_absolute_difference_as_percent_of_the_mean_size": 66.2, "mean_absolute_difference_in_changes_between_members_as_percent_of_their_mean_size": 71.7}, "optB88-vdW against rev-vdW-DF2": {"on_each_member's_sign": {"agree": 2, "disagree": 0, "too_close_to_tell": 1}, "on_each_pair's_order": {"agree": 3, "disagree": 0}, "mean_difference": 0.04, "mean_absolute_difference_as_percent_of_the_mean_size": 26.5, "mean_absolute_difference_in_changes_between_members_as_percent_of_their_mean_size": 26.7}, "RPBE against rev-vdW-DF2": {"on_each_member's_sign": {"agree": 2, "disagree": 0, "too_close_to_tell": 1}, "on_each_pair's_order": {"agree": 3, "disagree": 0}, "mean_difference": 0.357, "mean_absolute_difference_as_percent_of_the_mean_size": 227.9, "mean_absolute_difference_in_changes_between_members_as_percent_of_their_mean_size": 243.3}}}, {"quantity": "the barrier, as the rise from the reactants to the highest of them, the top and the products, in eV", "methods_and_checks": ["Plane-wave PAW DFT. rev-vdW-DF2 made the structures and vibrations, from starts that learned potentials proposed, and r²SCAN+rVV10, optB88-vdW and RPBE are single points on those structures. optB88-vdW is close kin to rev-vdW-DF2, so their agreement shows little, and RPBE has no dispersion, so it binds large fragments too weakly. A star marks what is adsorbed. Each fragment is alone in its cell on a clean face, where a film that grows is crowded and rough. Energies are electronic, with no zero-point energy unless they say so. Against 15 barriers of small molecules on Ru, Rh, Ir and NiAl, derived from measurements (three are those of functionals that match molecular beams, one of them RPBE), the mean absolute error was 0.41 eV (46% of the mean size) in rev-vdW-DF2, 0.50 (55%) in r²SCAN+rVV10, 0.35 (39%) in optB88-vdW and 0.16 (18%) in RPBE. On average rev-vdW-DF2 put the 7 from the gas 0.56 eV (77%) too low, the 5 splittings on the surface 0.29 eV (31%) too low and the 3 recombinations 0.28 eV (22%) too high. In rev-vdW-DF2, 29 differences between them of over 0.2 eV (0.87 on average) were 58% off, and 86% had the right sign. So rev-vdW-DF2 missed our pass mark (0.2 eV and 25%, with differences under 50% off and 85% right in sign). RPBE met it. Trends between faces are barely tested. No measured case had a halogen, a precursor or a large ligand, or was on Mo or a silicide. In all 26 whole reactions that were checked against tabulated enthalpies (of metal halides, carbonyls and RuO₄), all four methods put the way from the gaseous precursor to the film too far uphill, by a mean 1.6 to 1.9 eV a molecule (47% to 57% of the mean size). Their spread doesn't show this error, and how it's shared among the steps is unknown."], "members": [{"member": "Ir(100)", "rev-vdW-DF2": 1.03, "r²SCAN+rVV10": 1.23, "optB88-vdW": 1.08, "RPBE": 0.87}, {"member": "Ir(111)", "rev-vdW-DF2": 1.88, "r²SCAN+rVV10": 1.79, "optB88-vdW": 1.91, "RPBE": 2.95}, {"member": "Ir(211)", "rev-vdW-DF2": 1.38, "r²SCAN+rVV10": 1.6, "optB88-vdW": 1.37, "RPBE": 1.36}], "agreement": {"margin": 0.05, "all methods but RPBE": {"on_each_member's_sign": {"agree": 3, "disagree": 0}, "on_each_pair's_order": {"agree": 3, "disagree": 0}}, "all methods": {"on_each_member's_sign": {"agree": 3, "disagree": 0}, "on_each_pair's_order": {"agree": 3, "disagree": 0}}, "r²SCAN+rVV10 against rev-vdW-DF2": {"on_each_member's_sign": {"agree": 3, "disagree": 0}, "on_each_pair's_order": {"agree": 3, "disagree": 0}, "mean_difference": 0.11, "mean_absolute_difference_as_percent_of_the_mean_size": 11.9, "mean_absolute_difference_in_changes_between_members_as_percent_of_their_mean_size": 36.5}, "optB88-vdW against rev-vdW-DF2": {"on_each_member's_sign": {"agree": 3, "disagree": 0}, "on_each_pair's_order": {"agree": 3, "disagree": 0}, "mean_difference": 0.0233, "mean_absolute_difference_as_percent_of_the_mean_size": 2.1, "mean_absolute_difference_in_changes_between_members_as_percent_of_their_mean_size": 7.1}, "RPBE against rev-vdW-DF2": {"on_each_member's_sign": {"agree": 3, "disagree": 0}, "on_each_pair's_order": {"agree": 3, "disagree": 0}, "mean_difference": 0.297, "mean_absolute_difference_as_percent_of_the_mean_size": 29.1, "mean_absolute_difference_in_changes_between_members_as_percent_of_their_mean_size": 144.7}}}]}